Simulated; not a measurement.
{"formula": "K3NbF8", "space_group": "P6_3mc", "property": "refractive index and optical absorption", "method": {"name": "r²SCAN by independent particles, moved to HSE06's gap, without excitons, local fields, phonons or spin–orbit coupling", "program": "dft", "known_error": "In our tests on 54 crystals with direct gaps over 1.2 eV, it missed the refractive index measured below the gap by 3% on average, while Abbe numbers were about a quarter too high, and absorption near the edge was often only half the measured."}, "notes": ["The onsets share the error of HSE06's gap. We have no test on such crystals, and in our tests on other compounds of early transition metals HSE06 was usually wider than the measured gap, mostly an edge of absorption, by 0.4 to 1.0 eV.", "The remaining notes are on the crystal's structure and ground state.", "The gap of a halide in r²SCAN is typically 25 to 35% too narrow, by our tests."], "values": {"refractive_index_at_long_wavelengths": 1.5, "electronic_permittivity": 2.26, "refractive_index_at_589_nm": 1.52, "refractive_index_at_589_nm_by_polarisation": {"across c": 1.51, "along c": 1.52}, "birefringence_at_long_wavelengths": 0.009, "birefringence_at_589_nm": 0.009, "abbe_number": 67, "onset_of_direct_absorption_at_1_per_μm_eV": 5.41, "onset_above_band_gap_eV": 0.51, "onset_of_direct_absorption_at_10_per_μm_eV": 7.74, "direct_absorption_at_589_nm_per_μm": 0, "efficiency_of_an_ideal_solar_cell_0.5_μm_thick_by_direct_absorption_percent": 0.0}, "structure": {"cell": {"a": 8.221, "c": 6.243}, "sites": [["K", "6c", 0.1543, 0.8457, 0], ["Nb", "2b", "1/3", "2/3", 0.4957], ["F", "2a", 0, 0, 0.2579], ["F", "2b", "1/3", "2/3", 0.8098], ["F", "6c", 0.2006, 0.7994, 0.5729], ["F", "6c", 0.438, 0.562, 0.2888]], "relaxed_in": "r²SCAN", "starting_structure": "a guess, made by putting other elements into another crystal's structure, and relaxing or resizing it with learned potentials"}, "ground_state": {"method": "r²SCAN", "program": "dft", "energy_above_hull_meV_per_atom": 0, "magnetic_order": "none"}, "notes_on_the_results": {"notes": ["Every transition is moved up by 1.43 eV, which makes the least direct gap 4.91 eV, as in HSE06. That is also its band gap, to within 0.02 eV.", "The transition across r²SCAN's least direct gap, at Γ, is forbidden or nearly so: its Kane energy 2|p|²/m is under 0.01 eV. No transition at that point up to 3.0 eV higher has a mean Kane energy of 1 eV.", "Direct absorption that is under 1 per μm, but can still matter in a thick piece, begins at the least direct gap of 4.91 eV.", "The polarisations' onsets lie close together: their spread, from where one reaches 1 per μm to where all do, is 0.02 eV.", "Up to 12 eV, the mean ε₂, smoothed by 0.1 eV, has 7 peaks, of which the lowest in energy and the most prominent are 0.15 at 5.5 eV, 1.9 at 8.0 eV, 2.8 at 8.5 eV and 2.3 at 10.9 eV."]}, "run_times": {"this_property": ["HSE06 single point with band energies (24 atoms, 3×3×3 k-mesh, bands at 5 k-points): 67 s on 16 vCPUs (Intel Xeon).", "r²SCAN single point with independent-particle optics (24 atoms, 80 k-points, 183 bands, k·p interpolation between the k-points): 2.0 min on 4 vCPUs (Intel Xeon).", "r²SCAN single point with independent-particle optics (24 atoms, 80 k-points, 1 k-point for the optics, 49 empty bands): 50 s on 4 vCPUs (Intel Xeon).", "Together these used 29 vCPU-minutes."]}}